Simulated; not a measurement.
{"formula": "C14H22", "space_group": "P2_1/c", "property": "electric field gradients and quadrupole couplings", "method": {"name": "r²SCAN+rVV10", "program": "dft", "known_error": "In our tests on 74 crystals, 83 quadrupole couplings of various elements lay typically 10% from the measured ones, and within 25% four times in five, though small ones can be far off."}, "notes": ["The gradients are for atoms at rest. Vzz is the tensor's principal value of largest size. A coupling is the size of eQVzz/h, for the isotope's tabulated quadrupole moment Q (Stone, IAEA, INDC(NDS)-0833, 2021). A site's number counts its element's sites in the structure's order.", "Our tests had no ²H. Where water or a CH₃, NH₃ or NH₄ group turns, a measured coupling is an average, and can be far smaller.", "The remaining notes are on the crystal's structure and ground state.", "In a crystal of molecules, the gap in r²SCAN+rVV10 was typically 35 to 45% narrower than by G₀W₀ in our tests."], "caution": "Some of these results are doubtful; see the notes after them.", "values": {"sites": {"C1": {"Vzz_1e21_V_per_m2": 2.9, "asymmetry": 0.23}, "C2": {"Vzz_1e21_V_per_m2": -0.53, "asymmetry": 0.91}, "C3": {"Vzz_1e21_V_per_m2": -0.28, "asymmetry": 1.0}, "C4": {"Vzz_1e21_V_per_m2": 2.74, "asymmetry": 0.15}, "C5": {"Vzz_1e21_V_per_m2": 0.58, "asymmetry": 0.25}, "C6": {"Vzz_1e21_V_per_m2": 2.69, "asymmetry": 0.21}, "C7": {"Vzz_1e21_V_per_m2": 0.56, "asymmetry": 0.14}, "H1": {"Vzz_1e21_V_per_m2": 2.77, "asymmetry": 0.03, "Vzz_axis": "towards a neighbouring C", "isotope": "2H", "quadrupole_coupling_size_MHz": 0.192, "highest_NQR_line_MHz": 0.145}, "H2": {"Vzz_1e21_V_per_m2": 2.79, "asymmetry": 0.03, "Vzz_axis": "towards a neighbouring C", "isotope": "2H", "quadrupole_coupling_size_MHz": 0.193, "highest_NQR_line_MHz": 0.146}, "H3": {"Vzz_1e21_V_per_m2": 2.81, "asymmetry": 0.02, "Vzz_axis": "towards a neighbouring C", "isotope": "2H", "quadrupole_coupling_size_MHz": 0.194, "highest_NQR_line_MHz": 0.147}, "H4": {"Vzz_1e21_V_per_m2": 2.78, "asymmetry": 0.03, "Vzz_axis": "towards a neighbouring C", "isotope": "2H", "quadrupole_coupling_size_MHz": 0.192, "highest_NQR_line_MHz": 0.146}, "H5": {"Vzz_1e21_V_per_m2": 2.8, "asymmetry": 0.02, "Vzz_axis": "towards a neighbouring C", "isotope": "2H", "quadrupole_coupling_size_MHz": 0.193, "highest_NQR_line_MHz": 0.146}, "H6": {"Vzz_1e21_V_per_m2": 2.8, "asymmetry": 0.03, "Vzz_axis": "towards a neighbouring C", "isotope": "2H", "quadrupole_coupling_size_MHz": 0.194, "highest_NQR_line_MHz": 0.146}, "H7": {"Vzz_1e21_V_per_m2": 2.9, "asymmetry": 0.07, "Vzz_axis": "towards a neighbouring C", "isotope": "2H", "quadrupole_coupling_size_MHz": 0.201, "highest_NQR_line_MHz": 0.154}, "H8": {"Vzz_1e21_V_per_m2": 2.8, "asymmetry": 0.03, "Vzz_axis": "towards a neighbouring C", "isotope": "2H", "quadrupole_coupling_size_MHz": 0.194, "highest_NQR_line_MHz": 0.147}, "H9": {"Vzz_1e21_V_per_m2": 2.79, "asymmetry": 0.03, "Vzz_axis": "towards a neighbouring C", "isotope": "2H", "quadrupole_coupling_size_MHz": 0.193, "highest_NQR_line_MHz": 0.146}, "H10": {"Vzz_1e21_V_per_m2": 2.9, "asymmetry": 0.07, "Vzz_axis": "towards a neighbouring C", "isotope": "2H", "quadrupole_coupling_size_MHz": 0.2, "highest_NQR_line_MHz": 0.154}, "H11": {"Vzz_1e21_V_per_m2": 2.81, "asymmetry": 0.03, "Vzz_axis": "towards a neighbouring C", "isotope": "2H", "quadrupole_coupling_size_MHz": 0.194, "highest_NQR_line_MHz": 0.147}}}, "structure": {"cell": {"a": 6.209, "b": 9.784, "c": 10.804, "beta": 118.93}, "sites": [["C", "4e", 0.0493, 0.0977, 0.1086], ["C", "4e", 0.1136, 0.7376, 0.2568], ["C", "4e", 0.1097, 0.2025, 0.2252], ["C", "4e", 0.1896, 0.5529, 0.4825], ["C", "4e", 0.2016, 0.1655, 0.689], ["C", "4e", 0.2368, 0.0426, 0.0879], ["C", "4e", 0.312, 0.1469, 0.3672], ["H", "4e", 0.0608, 0.6883, 0.6715], ["H", "4e", 0.0634, 0.1248, 0.5868], ["H", "4e", 0.1845, 0.6469, 0.2292], ["H", "4e", 0.2383, 0.0886, 0.7702], ["H", "4e", 0.2621, 0.7173, 0.8526], ["H", "4e", 0.255, 0.051, 0.3945], ["H", "4e", 0.3433, 0.5928, 0.4726], ["H", "4e", 0.3714, 0.1826, 0.6844], ["H", "4e", 0.3477, 0.221, 0.4506], ["H", "4e", 0.4255, 0.0742, 0.156], ["H", "4e", 0.4845, 0.1289, 0.3658]], "relaxed_in": "r²SCAN+rVV10", "starting_structure": "a measured one from the Crystallography Open Database"}, "ground_state": {"method": "r²SCAN+rVV10", "program": "dft", "energy_above_hull_meV_per_atom": 66, "magnetic_order": "none"}, "notes_on_the_results": {"notes": ["Where the asymmetry is near 1, Vzz's sign and axis say little.", "The remaining notes are on the crystal's structure and ground state.", "Its volume ends 7% smaller than in the measured structure from which it began. The calculation leaves out thermal and zero-point expansion."]}, "run_times": {"this_property": ["r²SCAN+rVV10 single point with electric field gradients (72 atoms, 72 k-points): 17 s on 16 vCPUs (AMD EPYC)."]}}